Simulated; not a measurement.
{"material": "amorphous C₆₉Si₂₂H₉ at 2.725 g/cm³", "family": "covalent amorphous films", "design": {"base": "C", "second": "Si", "second_percent": 22, "third": "H", "third_percent": 9, "fourth": null, "fourth_percent": 0, "packing": 98}, "nominal_atomic_percent": {"C": 69.0, "H": 9.0, "Si": 22.0}, "method": "One cell of this glass, which learned potentials quenched from the melt and DFT then relaxed. One cell's values scatter about the glass's. Springs hindered gas molecules from forming while it was hot, and where there is Si they also hinder any O from bonding to C or H. The density is an input. So fast a quench leaves far more dangling bonds than a real film has, and the composition may really crystallise or unmix. VASP then calculated the cells in r²SCAN+rVV10 at one k-point, without spin. A cell counts as relaxed if no force is over 0.15 eV/Å. A learned potential proposes how the ions follow a strain or a field, and directions in which it slides are pinned. That can leave one cell's modulus a fifth too high. The moduli are Voigt's averages, an upper bound. Neighbours are counted within 0.4 Å of the sum of their covalent radii but not across four-membered rings, and their means are over the atoms other than hydrogen. The mean bond length averages each kind of bond's median, and leaves out bonds to hydrogen. The formation energy is from the elements' crystals and molecules, whose runs had their own cutoff and k-meshes, with no correction. The electrons' responses are plain r²SCAN's. The spectrum is of independent electrons on a finer mesh, with the empty bands raised by HSE06's shift. The index is at 633 nm, from ε∞ in a finite field, with that spectrum's dispersion. A defect's absorption can pull a cell's index below √ε∞.", "check_against_measurements": {"summary": "Against measurements on deposited films, at their measured densities, this method's mean error, and its root-mean-square error in a change, were: Young's modulus 15% high and 31% (9 cases, and 4 with no value); index 31% high and 76% (10 cases, and 7 with no value); dielectric constant κ 4% low and 23% (13 cases, and 1 with no value). Over amorphous materials of all sorts, they were 1% high and 2% for 50 bond lengths, and 1% high and 13% for 53 coordination numbers. The index did no better than predicting no change. No formation energy or thermal conductivity was compared.", "properties": {"Young's modulus": {"bar": "missed, with an error in a change of 31%, against a bar of 22% and 143% for predicting no change", "least_change_taken_as_resolved": "37%"}, "dielectric constant κ": {"bar": "missed, with an error in a change of 23%, against a bar of 15% and 40% for predicting no change", "least_change_taken_as_resolved": "27%"}, "mean bond length": {"bar": "missed, with an error in a change of 2.7% among films, against a bar of 2% and 22% for predicting no change", "least_change_taken_as_resolved": "4%"}, "mean coordination number": {"bar": "missed, with an error in a change of 13% (15% among films), against a bar of 10% and 69% for predicting no change", "least_change_taken_as_resolved": "17%"}}, "failed": {"refractive index": "an error in a change of 76%, against a bar of 3.5% and 18% for predicting no change"}}, "atoms_in_the_cell": {"C": 76, "H": 10, "Si": 24}, "density_g_per_cm3": 2.725, "youngs_modulus_gpa": 263.828, "mean_coordination": 3.58, "mean_bond_length_angstrom": 1.705, "formation_energy_ev_per_atom": 0.473, "pressure_gpa": 10.66, "bulk_modulus_gpa": 187.766, "shear_modulus_gpa": 104.213, "failures": [], "structure_from_the_learned_potential": {"cubic_cell_side_angstrom": 9.91, "positions_angstrom": {"C": [[0.232, 4.745, 5.759], [2.129, 3.725, 1.915], [5.399, 8.818, 4.407], [3.306, 7.828, 5.404], [3.034, 9.484, 9.594], [8.242, 3.575, 6.062], [1.325, 2.866, 7.625], [3.189, 9.382, 5.508], [0.989, 0.842, 9.182], [1.775, 5.666, 3.478], [7.659, 7.481, 8.128], [3.813, 7.355, 7.816], [3.711, 5.573, 2.053], [8.027, 8.462, 4.494], [5.32, 0.375, 6.322], [3.752, 5.197, 4.914], [0.938, 8.35, 0.048], [9.463, 9.023, 7.042], [4.045, 6.769, 2.827], [7.423, 0.169, 7.437], [3.794, 0.656, 9.179], [6.785, 9.072, 5.035], [5.574, 7.068, 6.225], [8.916, 1.196, 3.347], [5.794, 8.494, 9.579], [5.958, 5.522, 3.747], [4.644, 6.2, 4.134], [9.894, 3.059, 7.585], [5.406, 8.88, 2.783], [8.078, 3.452, 3.782], [8.293, 8.988, 8.037], [5.125, 7.549, 2.128], [7.789, 2.268, 6.149], [1.26, 5.874, 9.79], [9.421, 3.922, 6.634], [5.68, 4.433, 2.7], [9.453, 0.287, 6.289], [4.794, 4.679, 1.681], [8.647, 9.497, 9.576], [2.519, 5.045, 2.332], [9.048, 2.505, 3.96], [4.35, 4.342, 5.862], [9.82, 5.454, 9.308], [5.732, 4.209, 5.821], [5.225, 1.633, 7.087], [7.783, 8.176, 2.982], [7.972, 4.468, 4.875], [9.311, 4.12, 9.901], [4.756, 7.444, 5.061], [4.525, 0.03, 5.118], [1.584, 4.558, 5.777], [2.384, 5.08, 4.709], [7.218, 6.17, 0.764], [9.213, 5.426, 4.786], [3.517, 3.415, 6.656], [9.479, 0.938, 9.644], [1.622, 9.543, 9.57], [5.905, 6.361, 9.823], [6.624, 5.146, 5.056], [5.185, 7.314, 7.532], [1.543, 7.693, 7.102], [7.82, 6.533, 6.936], [8.354, 1.093, 6.67], [6.539, 9.651, 6.325], [1.711, 7.149, 0.094], [6.692, 6.294, 6.052], [1.787, 1.779, 8.441], [5.032, 7.482, 0.587], [6.209, 7.378, 8.621], [3.169, 1.594, 8.324], [0.341, 7.906, 6.49], [6.862, 9.266, 2.358], [2.865, 7.376, 6.763], [9.417, 8.314, 0.289], [3.962, 2.282, 7.373], [2.146, 3.654, 6.738]], "H": [[5.155, 9.161, 9.009], [9.881, 2.667, 4.635], [2.954, 9.671, 6.53], [2.015, 5.098, 9.759], [8.297, 5.602, 7.228], [4.214, 4.298, 8.843], [0.04, 5.389, 8.222], [2.368, 9.768, 4.908], [1.525, 8.148, 8.066], [2.736, 3.349, 1.085]], "Si": [[8.924, 7.122, 5.528], [6.769, 6.698, 2.483], [4.376, 0.483, 2.174], [9.403, 7.808, 2.134], [7.552, 4.326, 0.555], [6.937, 3.146, 2.409], [2.512, 7.368, 3.736], [9.512, 9.768, 4.506], [6.082, 2.485, 5.669], [8.573, 6.797, 9.598], [1.151, 8.948, 3.127], [5.318, 4.523, 9.786], [8.795, 2.534, 8.931], [6.927, 9.658, 0.516], [9.887, 5.579, 3.023], [5.17, 1.472, 0.262], [0.242, 3.698, 1.617], [6.647, 1.645, 8.393], [9.821, 1.443, 1.651], [7.071, 0.992, 3.197], [2.085, 0.787, 2.134], [3.428, 7.684, 9.625], [2.464, 2.594, 3.468], [4.594, 1.686, 4.092]]}}, "structure_relaxed_by_dft": {"cubic_cell_side_angstrom": 9.91, "positions_angstrom": {"C": [[0.231, 4.757, 5.755], [2.137, 3.663, 1.996], [5.378, 8.853, 4.372], [3.329, 7.853, 5.383], [3.032, 9.447, 9.516], [8.248, 3.564, 6.019], [1.331, 2.93, 7.693], [3.172, 9.408, 5.504], [0.986, 0.857, 9.189], [1.801, 5.668, 3.491], [7.653, 7.471, 8.115], [3.819, 7.315, 7.789], [3.712, 5.555, 2.041], [8.037, 8.476, 4.47], [5.293, 0.405, 6.341], [3.768, 5.241, 4.953], [0.921, 8.336, 9.875], [9.45, 9.025, 7.065], [4.057, 6.757, 2.818], [7.423, 0.201, 7.409], [3.802, 0.623, 9.158], [6.792, 9.251, 4.909], [5.614, 7.135, 6.19], [8.933, 1.163, 3.334], [5.781, 8.435, 9.544], [5.953, 5.496, 3.743], [4.666, 6.217, 4.134], [9.895, 3.073, 7.588], [5.381, 8.888, 2.746], [8.097, 3.443, 3.754], [8.267, 8.989, 8.03], [5.118, 7.542, 2.103], [7.788, 2.251, 6.088], [1.263, 5.844, 9.738], [9.421, 3.911, 6.612], [5.684, 4.407, 2.7], [9.503, 0.281, 6.306], [4.783, 4.64, 1.687], [8.634, 9.486, 9.562], [2.547, 5.002, 2.364], [9.049, 2.479, 3.969], [4.365, 4.388, 5.921], [9.811, 5.428, 9.287], [5.759, 4.256, 5.897], [5.217, 1.696, 7.129], [7.784, 8.158, 2.968], [7.978, 4.467, 4.845], [9.294, 4.108, 0.017], [4.792, 7.493, 5.03], [4.5, 0.076, 5.103], [1.591, 4.601, 5.817], [2.404, 5.109, 4.751], [7.22, 6.139, 0.753], [9.222, 5.41, 4.759], [3.523, 3.485, 6.721], [9.46, 0.925, 9.666], [1.613, 9.528, 9.505], [5.899, 6.318, 9.826], [6.63, 5.15, 5.04], [5.204, 7.273, 7.502], [1.552, 7.76, 7.064], [7.824, 6.511, 6.94], [8.362, 1.085, 6.62], [6.504, 9.717, 6.304], [1.7, 7.125, 0.015], [6.704, 6.297, 6.042], [1.777, 1.826, 8.507], [5.024, 7.44, 0.569], [6.211, 7.32, 8.602], [3.175, 1.635, 8.381], [0.315, 7.883, 6.543], [6.853, 9.257, 2.326], [2.897, 7.406, 6.737], [9.413, 8.312, 0.275], [3.953, 2.332, 7.448], [2.155, 3.724, 6.808]], "H": [[5.155, 9.12, 8.977], [9.87, 2.615, 4.671], [2.941, 9.711, 6.527], [2.015, 5.055, 9.713], [8.286, 5.575, 7.245], [4.186, 4.233, 8.876], [0.007, 5.33, 8.199], [2.335, 9.776, 4.907], [1.612, 8.399, 7.929], [2.749, 3.254, 1.178]], "Si": [[8.9, 7.106, 5.505], [6.758, 6.689, 2.468], [4.377, 0.528, 2.165], [9.407, 7.803, 2.125], [7.531, 4.281, 0.581], [6.906, 3.051, 2.426], [2.536, 7.356, 3.719], [9.536, 9.745, 4.504], [6.027, 2.513, 5.708], [8.579, 6.783, 9.585], [1.162, 8.913, 3.127], [5.308, 4.476, 9.802], [8.799, 2.54, 8.946], [6.906, 9.611, 0.498], [0.018, 5.592, 3.017], [5.212, 1.438, 0.248], [0.255, 3.705, 1.628], [6.65, 1.675, 8.407], [9.822, 1.435, 1.638], [7.081, 0.851, 3.362], [2.074, 0.802, 2.215], [3.426, 7.64, 9.602], [2.312, 2.581, 3.656], [4.536, 1.74, 4.092]]}}, "run_times": ["melt and quenches on learned NEPs in LAMMPS, and an anneal on PET-MAD-S 1.6, 6 runs (109 to 110 atoms): 4,084 to 6,989 s each on 4 vCPUs (AMD EPYC, Intel Xeon).", "r²SCAN+rVV10 relaxation in VASP, 5 runs (109 to 110 atoms): 399 to 1,020 s each on 16 vCPUs (AMD EPYC).", "r²SCAN response to a field in VASP, with no result, 2 runs: 47 to 3,290 s each on 16 vCPUs (AMD EPYC).", "r²SCAN+rVV10 elastic constants in VASP, 5 runs (109 to 110 atoms): 341 to 798 s each on 16 vCPUs (AMD EPYC, Intel Xeon).", "HSE06 levels in VASP, 3 runs (109 to 110 atoms): 96 to 848 s each on 16 vCPUs (AMD EPYC).", "r²SCAN optical spectrum in VASP, 3 runs (109 to 110 atoms): 223 to 303 s each on 16 vCPUs (AMD EPYC, Intel Xeon).", "r²SCAN response to a field in VASP (109 atoms): 1,704 s on 16 vCPUs (AMD EPYC).", "r²SCAN+rVV10 force constants in VASP (109 atoms): 478 s on 16 vCPUs (AMD EPYC)."]}